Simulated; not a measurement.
{"material": "amorphous SiO₂/largely crystalline HfO₂ with an oxide layer of 50% Mo and 50% Tm", "family": "dipole layers between amorphous silica and largely crystalline hafnia", "design": {"dopant": "Mo", "codopant": "Tm", "share": 50}, "added_cations_1e14_per_cm2": {"Mo": 3.63, "Tm": 3.63}, "method": "Learned potentials made this structure. NEP89 quenched the two films, and PET-MAD relaxed them, and then, with every mass set to 25 u, melted the middle of the stack at 5000 K, held it at 3200 K for 4.5 ps, cooled it to 1400 K in 9 ps and then to 100 K, and relaxed it. r²SCAN in our DFT code at 500 eV (PAW, Γ point, dipole correction) then relaxed it for up to 12 steps, towards 0.12 eV/Å. Atoms tagged 0 stayed where the potentials put them, and those tagged 2 moved as one body. The undoped stacks' and crystalline oxides' values were calculated beforehand in our DFT code, with the same PAW files. A threshold shift is the vacuum step of a blank, which is the same stack with a layer of HfO₂, less this stack's. The learned potential is poor for open 4f shells, so it melted Lu in place of Tm, and only the DFT relaxation tells the two apart. There Tm is trivalent, with its 4f electrons held in the core, so their levels are left out of the gap.", "check_against_measurements": "This method missed its check: for six elements, differences between mean shifts were 0.32 V off, where 0.25 was allowed and predicting no change gives 0.44. That supports a large change's direction, and not its size. The other quantities are unchecked. No measured shift was compared for Mo. No measured shift was compared for Tm.", "limits": "There is no silicon channel, gate metal or fixed charge, and the layer was put at the interface by hand. The potentials have no explicit long-range electrostatics. PET-MAD's energies favour large dipoles more than r²SCAN's do, so it probably exaggerates differences between layers. The slab's free faces can set its gap. The melt's height is fixed by an assumed volume for each oxide, which the added thickness mostly repeats.", "note": "This is one small glass. Its step scatters from glass to glass by 0.6 to 1.2 V, depending on the layer, so only the mean of many is a prediction. A state's shares are as our DFT code divides it among the atoms, and another division would give other shares.", "caution": "Some of these results are doubtful; see the notes after them.", "zero_of_the_shifts": "The blank only adds HfO₂ to HfO₂, which should shift nothing, yet its vacuum step lies 0.26 ± 0.05 V from that of the stack with no layer, for an unknown cause. So the zero of these shifts is unsure by about that much, and those from the blank were mostly more negative than the measured ones. This layer's mean shift is negative from the blank and positive from the stack with no layer, so the calculation doesn't show which way it moves a threshold.", "threshold_shift_of_all_cells_V": {"mean": -0.023, "standard_error": 0.073, "cells": 126, "mean_from_the_stack_with_no_layer": 0.239}, "r2SCAN": {"vacuum_step_hafnia_less_silica_eV": 0.107, "slab_gap_eV": 2.605, "highest_filled_state_shares": {"O": 0.96, "Si": 0.0, "Hf": 0.04, "Tm": 0.0, "Mo": 0.0}, "lowest_empty_state_shares": {"O": 0.4, "Si": 0.01, "Hf": 0.02, "Tm": 0.01, "Mo": 0.56}, "threshold_shift_V": -1.626, "largest_force_left_eV_per_angstrom": 0.113, "dopants": {"Mo": {"effective_coordination_number": 3.86, "oxygen_bond_angstrom": 1.775, "share_of_its_oxygens_on_Si": 0.12, "share_of_its_oxygens_on_Hf": 0.38}, "Tm": {"effective_coordination_number": 5.96, "oxygen_bond_angstrom": 2.236, "share_of_its_oxygens_on_Si": 0.29, "share_of_its_oxygens_on_Hf": 0.48}}, "Si_O_Si_bridges": 43, "oxygens_on_one_Si": 9, "O_O_bonds": 0}, "structure_from_the_learned_potentials": {"cell_angstrom": [10.5, 10.5, 30.0], "elements": "O Si O Si O O O Si O O Si Si O O Si Si O Si O Si O O O O O O Si O O Si Si O Si O O O O O O O O O Si O Si Si Si Si O O O O O O O O Si Si O O O O Si Si O O Si O O O O Si O O Hf O Hf O O O O O O O Hf Hf O Hf O O O O O O O O O O O Hf O Hf O O O Hf Hf O Hf O Hf O O O O Hf O O O O O Hf Hf Hf O Hf O Hf O O O O O Hf Hf O Hf Hf Hf O Hf O Hf O O Tm O O O Mo O O O O Mo Mo Mo Tm O Tm O O O O O Tm O O O O", "tags": "10011010111001110001011000111001110010000001100101111000100010110011111012112111111111122212211122222221211122212221212122211111222121122221112211111111111111111111111111", "positions_angstrom": [[6.334, 1.226, 11.923], [8.084, 5.656, 6.573], [2.458, 1.23, 7.769], [0.876, 8.64, 14.492], [4.309, 6.335, 9.918], [4.621, 7.228, 5.478], [2.244, 2.962, 9.865], [8.967, 0.831, 7.157], [3.801, 7.727, 12.085], [5.874, 8.348, 10.527], [2.38, 1.784, 11.008], [7.81, 8.662, 6.774], [7.625, 8.585, 8.408], [8.318, 6.492, 10.697], [2.367, 6.944, 12.252], [6.692, 9.275, 9.536], [8.011, 5.58, 8.201], [2.859, 3.557, 5.74], [8.404, 7.239, 6.246], [7.522, 5.749, 11.945], [5.014, 1.647, 7.216], [1.993, 2.239, 12.463], [8.738, 1.963, 10.882], [6.356, 9.006, 6.142], [0.539, 3.223, 7.938], [4.599, 8.04, 7.941], [5.17, 2.053, 11.124], [9.243, 3.028, 15.359], [4.64, 3.248, 12.03], [5.016, 5.669, 5.892], [3.93, 6.607, 8.368], [1.746, 10.022, 14.445], [1.243, 7.337, 9.265], [2.574, 5.405, 12.466], [9.648, 1.973, 6.209], [4.716, 5.544, 7.47], [1.221, 0.69, 10.451], [10.43, 6.488, 8.925], [6.643, 5.344, 5.808], [5.637, 10.237, 8.731], [2.336, 6.854, 8.125], [2.965, 3.714, 7.352], [6.07, 1.26, 8.363], [7.766, 10.129, 10.399], [4.988, 7.169, 11.153], [10.417, 3.417, 6.419], [4.815, 8.59, 6.412], [8.697, 9.868, 14.102], [9.85, 0.458, 8.452], [7.342, 8.993, 14.269], [8.629, 0.342, 12.831], [3.279, 5.141, 15.955], [9.562, 4.306, 10.038], [3.967, 4.629, 5.145], [7.546, 1.38, 7.716], [0.984, 8.976, 9.017], [7.824, 0.783, 11.531], [3.644, 0.997, 6.627], [3.87, 9.921, 6.197], [9.304, 4.615, 6.188], [3.839, 1.14, 10.724], [1.226, 3.705, 5.436], [9.069, 5.74, 9.446], [8.899, 3.503, 11.283], [8.76, 9.914, 6.37], [3.258, 1.998, 5.38], [0.624, 10.464, 9.219], [6.017, 6.325, 12.095], [5.892, 2.258, 9.63], [0.652, 8.292, 16.064], [9.93, 8.869, 13.829], [2.073, 2.758, 8.304], [1.444, 7.871, 21.242], [3.212, 9.036, 23.033], [9.627, 6.998, 17.505], [6.555, 4.948, 19.994], [1.46, 7.922, 23.319], [0.082, 8.482, 18.698], [10.278, 1.695, 18.557], [8.338, 8.111, 16.594], [3.294, 1.407, 19.538], [8.574, 2.683, 21.169], [3.111, 8.853, 19.434], [4.05, 6.272, 18.778], [4.825, 8.126, 18.001], [3.164, 6.939, 20.688], [5.027, 7.393, 21.197], [10.211, 0.009, 24.421], [8.459, 4.107, 24.848], [4.958, 4.106, 24.855], [5.799, 7.794, 16.376], [8.462, 1.301, 24.796], [1.462, 9.361, 24.845], [6.527, 8.278, 19.216], [1.096, 5.965, 17.641], [2.39, 5.193, 20.514], [10.21, 9.037, 23.032], [8.459, 9.359, 24.847], [4.96, 6.549, 24.798], [3.212, 5.256, 24.424], [10.207, 1.259, 22.837], [3.212, 0.006, 24.424], [1.457, 6.55, 24.79], [1.019, 10.434, 20.716], [1.456, 1.302, 24.794], [10.17, 1.508, 20.55], [6.684, 3.168, 20.647], [8.537, 7.871, 21.254], [6.71, 0.007, 24.424], [3.213, 3.787, 23.033], [8.458, 2.671, 23.322], [6.359, 1.773, 19.356], [6.706, 3.788, 23.034], [3.212, 1.26, 22.842], [4.961, 9.358, 24.851], [1.779, 9.045, 17.632], [6.705, 6.51, 22.842], [6.565, 4.815, 15.561], [6.708, 9.038, 23.032], [8.819, 10.409, 20.456], [10.21, 6.509, 22.837], [8.459, 7.922, 23.321], [6.709, 5.256, 24.426], [3.248, 10.45, 20.841], [4.765, 3.023, 21.241], [10.216, 8.843, 20.638], [9.249, 5.753, 15.743], [9.028, 1.58, 17.077], [1.463, 4.108, 24.847], [3.211, 6.51, 22.84], [4.964, 1.3, 24.8], [5.155, 10.25, 20.912], [8.461, 6.548, 24.791], [2.97, 3.354, 20.344], [7.038, 6.794, 20.451], [10.211, 3.785, 23.032], [4.96, 7.92, 23.322], [1.462, 2.671, 23.32], [10.211, 5.256, 24.42], [3.417, 2.161, 15.138], [6.781, 10.349, 19.683], [8.292, 5.87, 13.375], [4.959, 2.67, 23.324], [6.709, 1.262, 22.84], [7.923, 0.228, 17.918], [3.131, 3.704, 13.417], [2.406, 0.263, 17.057], [0.9, 4.493, 14.584], [5.33, 10.135, 18.04], [6.559, 3.453, 16.68], [8.869, 0.251, 15.468], [8.56, 6.457, 18.987], [4.067, 0.266, 13.109], [3.076, 7.733, 17.014], [2.786, 5.45, 17.556], [9.71, 4.463, 14.451], [3.379, 0.419, 14.625], [6.839, 9.793, 16.291], [1.594, 7.569, 13.532], [7.359, 6.929, 15.128], [2.704, 3.778, 18.286], [7.437, 4.179, 11.532], [4.66, 10.263, 15.64], [8.046, 3.344, 17.684], [9.692, 3.724, 12.687], [4.125, 1.384, 17.549], [6.496, 1.816, 16.003], [1.585, 7.245, 10.822], [5.1, 3.514, 17.627], [1.355, 2.604, 21.17]]}, "structure_after_r2SCAN": {"cell_angstrom": [10.5, 10.5, 30.0], "elements": "O Si O Si O O O Si O O Si Si O O Si Si O Si O Si O O O O O O Si O O Si Si O Si O O O O O O O O O Si O Si Si Si Si O O O O O O O O Si Si O O O O Si Si O O Si O O O O Si O O Hf O Hf O O O O O O O Hf Hf O Hf O O O O O O O O O O O Hf O Hf O O O Hf Hf O Hf O Hf O O O O Hf O O O O O Hf Hf Hf O Hf O Hf O O O O O Hf Hf O Hf Hf Hf O Hf O Hf O O Tm O O O Mo O O O O Mo Mo Mo Tm O Tm O O O O O Tm O O O O", "tags": "10011010111001110001011000111001110010000001100101111000100010110011111012112111111111122212211122222221211122212221212122211111222121122221112211111111111111111111111111", "positions_angstrom": [[6.329, 1.136, 11.9], [8.084, 5.656, 6.573], [2.458, 1.23, 7.769], [0.818, 8.408, 14.378], [4.326, 6.303, 9.904], [4.621, 7.228, 5.478], [2.24, 2.966, 9.861], [8.967, 0.831, 7.157], [3.816, 7.631, 12.106], [5.846, 8.313, 10.506], [2.38, 1.789, 11.005], [7.81, 8.662, 6.774], [7.625, 8.585, 8.408], [8.333, 6.465, 10.651], [2.396, 6.807, 12.202], [6.671, 9.247, 9.531], [8.011, 5.58, 8.201], [2.859, 3.557, 5.74], [8.404, 7.239, 6.246], [7.542, 5.661, 11.846], [5.014, 1.647, 7.216], [1.982, 2.223, 12.455], [8.677, 1.872, 10.747], [6.356, 9.006, 6.142], [0.539, 3.223, 7.938], [4.599, 8.04, 7.941], [5.174, 2.01, 11.135], [9.305, 2.799, 15.216], [4.675, 3.17, 12.094], [5.016, 5.669, 5.892], [3.93, 6.607, 8.368], [1.662, 9.797, 14.346], [1.245, 7.337, 9.263], [2.652, 5.267, 12.304], [9.648, 1.973, 6.209], [4.716, 5.544, 7.47], [1.215, 0.698, 10.449], [10.43, 6.488, 8.925], [6.643, 5.344, 5.808], [5.637, 10.237, 8.731], [2.336, 6.854, 8.125], [2.965, 3.714, 7.352], [6.07, 1.26, 8.363], [7.774, 10.031, 10.405], [5.0, 7.118, 11.155], [10.417, 3.417, 6.419], [4.815, 8.59, 6.412], [8.734, 9.663, 13.937], [9.85, 0.458, 8.452], [7.367, 8.8, 14.059], [8.675, 0.276, 12.772], [3.168, 4.733, 15.865], [9.565, 4.255, 9.958], [3.967, 4.629, 5.145], [7.546, 1.38, 7.716], [0.984, 8.976, 9.017], [7.822, 0.709, 11.503], [3.644, 0.997, 6.627], [3.87, 9.921, 6.197], [9.304, 4.615, 6.188], [3.831, 1.147, 10.682], [1.226, 3.705, 5.436], [9.088, 5.714, 9.421], [8.863, 3.404, 11.147], [8.76, 9.914, 6.37], [3.258, 1.998, 5.38], [0.591, 10.448, 9.254], [6.062, 6.278, 12.072], [5.893, 2.244, 9.636], [0.5, 8.032, 15.923], [9.932, 8.644, 13.585], [2.073, 2.758, 8.304], [1.258, 7.375, 21.023], [3.001, 8.531, 22.817], [9.536, 6.707, 17.323], [6.359, 4.546, 19.725], [1.249, 7.417, 23.103], [0.006, 8.094, 18.521], [10.178, 1.307, 18.397], [8.236, 7.837, 16.458], [3.09, 0.936, 19.46], [8.341, 2.196, 20.937], [2.936, 8.412, 19.242], [3.913, 5.945, 18.402], [4.687, 7.8, 17.642], [2.988, 6.524, 20.412], [4.822, 6.936, 20.968], [10.0, -0.496, 24.206], [8.248, 3.601, 24.632], [4.747, 3.601, 24.639], [5.719, 7.552, 16.048], [8.251, 0.796, 24.581], [1.251, 8.855, 24.629], [6.333, 7.91, 19.011], [1.074, 5.502, 17.523], [2.346, 4.744, 19.969], [9.998, 8.531, 22.816], [8.248, 8.853, 24.632], [4.748, 6.044, 24.582], [3.0, 4.751, 24.208], [9.996, 0.754, 22.621], [3.001, -0.5, 24.208], [1.246, 6.045, 24.574], [0.827, 9.974, 20.56], [1.245, 0.797, 24.578], [9.966, 1.04, 20.362], [6.482, 2.777, 20.404], [8.344, 7.408, 21.053], [6.499, -0.498, 24.208], [3.002, 3.281, 22.817], [8.247, 2.166, 23.106], [6.017, 1.403, 19.116], [6.495, 3.282, 22.818], [3.001, 0.754, 22.626], [4.75, 8.852, 24.635], [1.675, 8.837, 17.452], [6.494, 6.005, 22.626], [6.582, 4.545, 15.22], [6.496, 8.533, 22.816], [8.639, 9.94, 20.212], [9.999, 6.004, 22.621], [8.248, 7.417, 23.105], [6.498, 4.75, 24.21], [3.063, 9.938, 20.707], [4.589, 2.62, 21.049], [10.028, 8.38, 20.436], [9.208, 5.499, 15.594], [8.952, 1.29, 16.899], [1.252, 3.603, 24.631], [3.0, 6.004, 22.624], [4.752, 0.795, 24.584], [4.98, 9.816, 20.717], [8.25, 6.042, 24.576], [2.776, 2.843, 20.208], [6.86, 6.398, 20.185], [10.0, 3.279, 22.816], [4.749, 7.414, 23.107], [1.251, 2.166, 23.104], [10.0, 4.751, 24.205], [3.299, 1.961, 15.054], [6.572, 9.96, 19.455], [8.384, 5.695, 13.228], [4.748, 2.164, 23.108], [6.498, 0.756, 22.624], [7.758, 0.015, 17.732], [3.123, 3.648, 13.493], [2.306, 0.062, 16.888], [0.904, 4.344, 14.396], [5.206, 9.774, 17.823], [6.583, 3.155, 16.318], [8.95, -0.07, 15.355], [8.409, 6.121, 18.754], [3.906, 0.115, 12.981], [3.0, 7.743, 16.64], [2.693, 4.831, 17.511], [9.712, 4.244, 14.301], [3.278, 0.235, 14.529], [6.763, 9.568, 16.061], [1.592, 7.308, 13.504], [7.329, 6.702, 14.918], [2.692, 3.075, 18.076], [7.415, 4.116, 11.37], [4.636, 10.126, 15.465], [7.943, 3.052, 17.491], [9.658, 3.514, 12.551], [4.024, 1.143, 17.504], [6.703, 1.549, 15.593], [1.607, 7.22, 10.805], [5.078, 3.167, 17.186], [1.111, 2.197, 20.981]]}, "notes_on_the_results": {"known_limit": "Where our DFT code holds a lanthanide's 4f shell in the core, it uses pslibrary's PAW files with an added f projector. That projector was set by agreement with VASP, so a repeat in VASP isn't wholly independent. "}, "run_times": ["melt and quench of 2 cells with the learned potential PET-MAD, 64 runs (170 atoms): 2,460 to 6,256 s each on 4 vCPUs (AMD EPYC, Intel Xeon).", "r²SCAN relaxation in our DFT code, 127 runs (170 atoms): 142 to 1,276 s each on 16 vCPUs (AMD EPYC, Intel Xeon).", "HSE06 single point in our DFT code, 4 runs (170 atoms): 620 to 1,234 s each on 16 vCPUs (AMD EPYC, Intel Xeon)."]}